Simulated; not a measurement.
{"film": "amorphous In–Ta oxide (In:Ta = 5:1)", "defect": "an oxygen vacancy", "series": "Oxygen vacancies in amorphous In–Ta oxide (In:Ta = 5:1), from site to site", "method": "Plane-wave PAW DFT in our DFT code, at the one k-point (¼, ¼, ¼) and at the film's own fixed lattice. r²SCAN found the structures, with the middle of a smooth cutoff at 330 eV in the searches and then at 540 eV. HSE06, DD-PBE0 and HISS are single points at those structures, at 510 eV. DD-PBE0 has 1/ε∞ = 0.243 of exact exchange, by the film's calculated ε∞, and HISS is a double range-separated hybrid. An even number of electrons was relaxed without spin, and then tested for a lower magnetic state in r²SCAN, but in the hybrids' single points only at saddles with a narrow gap, and where Ta has about a fifth or more of r²SCAN's highest filled level. \"HSE06, relaxed\" is no single point, but has each structure converged again in HSE06. At each charge DFT relaxed starting structures about the site, and for a full shell that stayed there a learned potential proposed more. The lowest form at the site was taken, which needn't be the lowest in the cell. Where hops were searched, it then settled, step by step, into any lower minimum that it reaches with its electrons kept, either over less than 0.2 eV or, if that minimum is no hop away, by a way no higher than its lowest hop. Values are for the settled form unless they say otherwise. No search was made for single electrons on one or two Ta ions, which r²SCAN may not hold. A vacancy lies at that O site of the perfect film which is left over when all O are matched to those by the least movement, so it can move while trapped electrons stay on some of the same metals. An ionised one often settles at another site, and its main level then includes that move. Annealing, which wasn't done, would let an ionised one find lower sites and the glass close up further about it, and so raise its levels. Where no other start held two electrons, some moved metals or an O by 1 to 3 Å to make room for them, and how fast such a form arises is unknown. A hop moves an O or H by over 1.5 Å to another site, or changes what an H is bonded to. It keeps any trapped electrons at every minimum and saddle on its way, and in r²SCAN has a barrier back of at least 0.15 eV. Its barrier is r²SCAN's highest saddle over the start, with no zero-point energy or correction for images. Where it has several, those within 0.1 eV of that one were tested too, and some lower ones, as where its prefactor is large. Its rate adds the waiting time over any of them that lengthens the wait by a quarter or more in some method. An untested one may still be the slowest. A rate is along that one way, and counts no time in any minimum but the start. A hop's end may fall further. A single hop may be undone, so these aren't the activation energies of diffusion. Climbing-image nudged elastic bands (NEBs) ran towards the likeliest neighbouring minima. A saddle was sought at each hump, and any that converged was relaxed down both sides, until saddles, or NEBs with no hump, joined the two ends, or a few rounds had run. The lowest hops found are given, with each sort of end in turn. Rates are from harmonic transition-state theory with quantum modes and no thermal expansion, times Skodje and Truhlar's tunnelling factor for a parabolic barrier. A prefactor is one saddle's rate divided by exp(−barrier/kT), so it includes the zero-point energy, which the barrier leaves out. Every method's rate has r²SCAN's prefactor, in which any other mode within 15 cm⁻¹ of zero counts as 15. The modes are the whole cell's, at the lower cutoff. Structures and charges are r²SCAN's. A metal counts as bonded to O and to H within 2.65 and 2.45 Å for In and 2.6 and 2.3 Å for Ta. A bond to O is broken or made if it passes that by 0.15 Å on both sides. Coordinates are in Å from the O, the vacant site, the H or the middle of two H.", "film's_making": "The film is modelled by 6 cubic and periodic cells of 160 atoms, with no surface and no hydrogen of their own. They're fully oxidised (In at +3, Ta at +5), so no cation dopes them, and they have no carriers. A learned potential cooled each from a melt, at 30 K/ps from 1,900 to 700 K, at no pressure. Its cations began mixed at random, and cells so small can't show whether they would separate. r²SCAN relaxed the cells to zero pressure, though a cube keeps a shear stress, mostly of 1 to 2 GPa, and aged them: it put a vacancy (neutral, and +2) or a proton at each O, or a hydride beside each metal atom, relaxed, undid that and relaxed again, and kept forms that were over 0.04 eV lower with no O–O or metal–metal bond. A wider search can still find lower ones. A sputtered or ALD film isn't made so, and its structure may differ.", "known_errors": "A random sample of defects was repeated, across some tens of amorphous oxides of In or Sn with various other cations. At the same structures, 55 r²SCAN barriers differed in VASP by 0.04 eV (root mean square; 5% of their mean). Against the RPA at the same structures, 227 barriers differed by 14% of their mean in r²SCAN, 8% in HSE06, 7% in DD-PBE0 and 18% in HISS (root mean squares). On average r²SCAN's were 7% lower, and HISS's 7% higher. The following tests are of the same methods in amorphous In–Ga–Zn oxides, and not in this film. At 34 sites r²SCAN's search was repeated with twice the effort and another seed. Of their 50 lowest barriers, 37 stayed within 0.05 eV. The rest moved by a median of 24%, and three several-fold, mostly as the defect began in another form. At the full cutoff and with opposite finite differences, 12 hops' r²SCAN prefactors moved by 0.08 of a decade (root mean square; 20%), but the harmonic approximation itself wasn't tested. Converged again in cells eight times as large, in r²SCAN at the lower cutoff, 61 barriers moved by 0.10 eV (root mean square; 12% of their mean), and most where the defect rearranges the film widely. Nine more had saddles whose filled level lay over r²SCAN's conduction edge or within 0.3 eV of it, and at least four of those ionised. Even with their electrons kept at the defect, the nine fell by 25% on average (17% in HSE06 at those structures), and two by over 75%. ", "lab_check": "Nothing that this method gives for defects in this film has been checked against measurements. Against six measured amorphous oxides with Sn or Mg, HSE06's gaps were on average 31% too narrow, and HISS's and DD-PBE0's 12 and 15% off (root mean squares). What follows is of the same method in oxides of In, Ga and Zn alone. We found no measured barrier or rate that is known to be this defect's, so these values are unchecked. Models of films' anneals and transistors' drift that were built on like calculations have missed their tests against measurements.", "cell": {"atoms": "In50 Ta10 O100", "side_Å": 12.72, "film's_density_g/cm³": 7.25}, "site": "cell 6, site 86 (In2Ta), an O that was chosen at random, apart from its cell's others, but its defect then led to a lower form of the cell, in which it needn't be a typical one", "charges": [{"charge": "+2", "start": {"vacant_O_site_in_the_perfect_film,_which_isn't_the_chosen_one": {"its_metals_(and_how_many_O_each_has)": "In at 2.20 Å (6 O), In at 2.22 Å (6 O), In at 2.24 Å (7 O), Ta at 2.31 Å (7 O)", "Bader_charge_e": -1.29, "electron's_potential_energy_over_the_mean_at_O_eV": 0.24}}, "search": "31 relaxations at neighbouring places, 67 NEBs and 74 saddles", "hops": [{"hop": "the vacancy moves", "saddles_on_the_way": 2, "at_the_highest": "a rearrangement on the way", "film's_change": {"furthest_move": "O by 1.87 Å", "move_over_0.5_Å": "8 O and 2 In", "bonds_broken": "9 In–O and 1 Ta–O", "bonds_made": "8 In–O"}, "saddle": {"its_unstable_mode_moves_most": "In", "moving_O's_metals": "Ta at 1.86 Å (6 O), In at 2.15 Å (6 O)", "atoms_within_3.5_Å_of_the_moving_O_xyz": "O 0.00 0.00 0.00; Ta 1.65 -0.57 0.64; In -1.25 1.74 0.20; O 1.77 -1.67 -1.09; In -2.14 -1.57 -0.77; O 1.65 0.35 2.35; O -1.60 1.12 2.16; O -2.85 0.49 -0.54; O 1.24 -2.28 1.39; O -1.00 1.62 -2.38; O 2.92 0.97 -0.18; O 0.37 3.12 -0.24; O -0.29 -1.46 -2.91; O -1.35 -3.00 0.42; In 0.56 0.48 -3.39", "imaginary_wavenumber_cm⁻¹": 66}, "end": {"metals_about_the_emptied_site": "In3Ta"}, "end_over_the_start_eV": {"r²SCAN": 0.14, "HSE06": 0.13, "DD-PBE0": 0.12, "HISS": 0.1, "HSE06, relaxed": 0.15}, "barrier_eV": {"r²SCAN": 0.44, "HSE06": 0.45, "DD-PBE0": 0.44, "HISS": 0.45, "HSE06, relaxed": 0.46}, "barrier's_range_across_methods": {"eV": 0.02, "percent_of_their_mean": 5}, "zero-point_change_eV": -0.03, "rates": {"100 °C": {"prefactor_THz": 10.0, "log10_of_the_rate_per_second": {"r²SCAN": 7.1, "HSE06": 7.0, "DD-PBE0": 7.1, "HISS": 7.0, "HSE06, relaxed": 6.8}, "range_in_decades": 0.3}, "250 °C": {"prefactor_THz": 9.6, "log10_of_the_rate_per_second": {"r²SCAN": 8.8, "HSE06": 8.7, "DD-PBE0": 8.8, "HISS": 8.7, "HSE06, relaxed": 8.6}, "range_in_decades": 0.2}, "400 °C": {"prefactor_THz": 9.2, "log10_of_the_rate_per_second": {"r²SCAN": 9.7, "HSE06": 9.6, "DD-PBE0": 9.7, "HISS": 9.6, "HSE06, relaxed": 9.5}, "range_in_decades": 0.2}}}, {"hop": "the vacancy moves", "saddles_on_the_way": 1, "film's_change": {"furthest_move": "O by 1.62 Å", "move_over_0.5_Å": "4 O and 1 In", "bonds_broken": "3 In–O and 1 Ta–O", "bonds_made": "5 In–O"}, "saddle": {"its_unstable_mode_moves_most": "O", "moving_O's_metals": "In at 2.13 Å (7 O), In at 2.23 Å (6 O), Ta at 2.24 Å (7 O)", "atoms_within_3.5_Å_of_the_moving_O_xyz": "O 0.00 0.00 0.00; In -1.72 -0.10 -1.26; In -0.71 0.40 2.08; Ta 2.24 0.14 0.03; O 1.57 0.44 1.87; O 1.70 -1.88 0.28; Ta -0.14 -2.56 0.52; O -2.50 -0.15 0.84; O 1.91 1.63 -1.11; O -0.64 -2.30 -1.42; O -0.38 -1.76 2.18; O -1.00 1.61 -2.34; In 0.19 2.86 -1.16; O 2.28 -0.72 -1.99; O -0.61 3.37 0.70", "imaginary_wavenumber_cm⁻¹": 86}, "end": {"metals_about_the_emptied_site": "In2Ta"}, "end_over_the_start_eV": {"r²SCAN": 0.2, "HSE06": 0.25, "DD-PBE0": 0.25, "HISS": 0.3, "HSE06, relaxed": 0.21}, "barrier_eV": {"r²SCAN": 0.48, "HSE06": 0.5, "DD-PBE0": 0.5, "HISS": 0.52, "HSE06, relaxed": 0.51}, "barrier's_range_across_methods": {"eV": 0.04, "percent_of_their_mean": 8}, "zero-point_change_eV": -0.01, "rates": {"100 °C": {"prefactor_THz": 6.9, "log10_of_the_rate_per_second": {"r²SCAN": 6.4, "HSE06": 6.0, "DD-PBE0": 6.0, "HISS": 5.8, "HSE06, relaxed": 5.9}, "range_in_decades": 0.5}, "250 °C": {"prefactor_THz": 7.2, "log10_of_the_rate_per_second": {"r²SCAN": 8.2, "HSE06": 8.0, "DD-PBE0": 8.0, "HISS": 7.9, "HSE06, relaxed": 7.9}, "range_in_decades": 0.4}, "400 °C": {"prefactor_THz": 7.4, "log10_of_the_rate_per_second": {"r²SCAN": 9.3, "HSE06": 9.1, "DD-PBE0": 9.1, "HISS": 9.0, "HSE06, relaxed": 9.0}, "range_in_decades": 0.3}}}, {"hop": "the vacancy moves", "saddles_on_the_way": 4, "at_the_highest": "a rearrangement on the way", "film's_change": {"furthest_move": "O by 1.77 Å", "move_over_0.5_Å": "9 O and 5 In", "bonds_broken": "9 In–O", "bonds_made": "9 In–O"}, "saddle": {"its_unstable_mode_moves_most": "In", "moving_O's_metals": "Ta at 1.89 Å (6 O), In at 2.20 Å (5 O), In at 2.58 Å (5 O)", "atoms_within_3.5_Å_of_the_moving_O_xyz": "O 0.00 0.00 0.00; Ta 1.68 -0.50 0.71; In -1.22 1.78 0.40; In -2.07 -1.43 -0.56; O 1.87 -1.68 -1.01; O 1.23 -2.17 1.50; O -2.83 0.60 -0.43; O 1.68 0.49 2.35; O -1.54 0.99 2.30; O -0.89 1.65 -2.32; O 2.94 1.05 -0.09; O 0.37 3.16 -0.10; O -0.12 -1.40 -2.91; O -1.35 -2.96 0.55; In 0.74 0.58 -3.22", "imaginary_wavenumber_cm⁻¹": 60}, "end": {"metals_about_the_emptied_site": "In2Ta"}, "end_over_the_start_eV": {"r²SCAN": -0.41, "HSE06": -0.47, "DD-PBE0": -0.47, "HISS": -0.62}, "barrier_eV": {"r²SCAN": 0.5, "HSE06": 0.49, "DD-PBE0": 0.49, "HISS": 0.51, "HSE06, relaxed": 0.48}, "barrier's_range_across_methods": {"eV": 0.03, "percent_of_their_mean": 6}, "zero-point_change_eV": -0.01, "other_saddles_that_slow_it": [{"over_r²SCAN's_highest_eV": {"r²SCAN": -0.04, "HSE06": -0.02, "DD-PBE0": -0.02, "HISS": 0.01}, "imaginary_wavenumber_cm⁻¹": 134, "zero-point_change_eV": -0.02, "prefactor_THz": {"100 °C": 9.6, "250 °C": 9.1, "400 °C": 8.8}}], "rates": {"100 °C": {"prefactor_THz": 7.1, "log10_of_the_rate_per_second": {"r²SCAN": 6.1, "HSE06": 6.0, "DD-PBE0": 6.1, "HISS": 5.7, "HSE06, relaxed": 6.2}, "range_in_decades": 0.5}, "250 °C": {"prefactor_THz": 6.9, "log10_of_the_rate_per_second": {"r²SCAN": 7.9, "HSE06": 7.9, "DD-PBE0": 7.9, "HISS": 7.7, "HSE06, relaxed": 8.0}, "range_in_decades": 0.4}, "400 °C": {"prefactor_THz": 6.8, "log10_of_the_rate_per_second": {"r²SCAN": 9.0, "HSE06": 8.9, "DD-PBE0": 9.0, "HISS": 8.8, "HSE06, relaxed": 9.1}, "range_in_decades": 0.3}}, "notes": ["At the end, relaxing in HSE06 led to another structure, with a move of 0.7 Å, so that has no value.", "Its rates count the other saddle given too, while the barrier and the prefactor beside them are those of r²SCAN's highest alone. A height over it is from single points at both saddles, as the search left them, with spin tested only at a narrow gap. Relaxed HSE06 takes HSE06's."]}]}, {"charge": "0", "start": {"vacant_O_site_in_the_perfect_film": {"its_metals_(and_how_many_O_each_has)": "Ta at 1.92 Å (6 O), In at 2.19 Å (5 O), In at 2.21 Å (5 O)", "Bader_charge_e": -1.26, "electron's_potential_energy_over_the_mean_at_O_eV": -0.18}, "trapped_electrons": {"of_the_highest_filled_level": "In with 3 O has 28% (and gains 0.87 e), Ta with 5 O has 17% (and gains 0.36 e)", "closest_of_those_metals": "In–Ta at 2.85 Å, against 4.33 in the perfect film"}}, "search": "14 relaxations at neighbouring places, 11 NEBs and 17 saddles", "ionising": "It can give electrons to the conduction band. In r²SCAN the lowest such way found has its top 0.38 eV over the start. That is only an upper bound, and has no rate, since the band lies well over its true edge at this k-point.", "hops": "None with a converged saddle and its electrons trapped all the way was found within about 3.5 eV, which doesn't show that there is none.", "notes": ["The search went on past any minimum in which its electrons stayed on the same two metals, or in the same lone pair of a Sn, Sb or Ge, and counted that as its own site."]}], "note_on_the_runs": "A run of rough relaxations has up to four, with the time of all and the steps of the longest.", "run_times": ["rough r²SCAN relaxations of a search, in our DFT code, 14 runs (159 atoms): 88 to 2,224 s each on 4 vCPUs (AMD EPYC, AMD EPYC 9755, Intel Xeon).", "rough r²SCAN bands, with their saddles and descents, in our DFT code, 78 runs (159 atoms): 241 to 4,965 s each on 4 vCPUs (AMD EPYC, AMD EPYC 9755, Intel Xeon).", "r²SCAN saddle search and single point, in our DFT code, 4 runs (159 atoms): 259 to 2,463 s each on 8 vCPUs (AMD EPYC, AMD EPYC 9755, Intel Xeon, Intel Xeon 6975P-C).", "single points in HSE06, DD-PBE0, HISS, with the search for lower states, in our DFT code, 6 runs (159 atoms): 43 to 91 s each on one H100.", "HSE06 saddle search and single point, in our DFT code, 3 runs (159 atoms): 30 to 34 s each on one H100.", "r²SCAN relaxation and single point, in our DFT code, 3 runs (159 atoms): 265 to 412 s each on 8 vCPUs (AMD EPYC, AMD EPYC 9755).", "HSE06 relaxation and single point, in our DFT code, 3 runs (159 atoms): 24 to 32 s each on one H100.", "the whole cell's rough r²SCAN force constants, by finite differences, in our DFT code, 5 runs (159 atoms): 165 to 247 s each on one H100.", "single points in r²SCAN, HSE06, DD-PBE0, HISS, with the search for lower states, in our DFT code, 2 runs (159 atoms): 62 to 68 s each on one H100."]}